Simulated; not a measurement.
{"material": "amorphous Si₀.₈Zn₀.₂O₁.₈ on monolayer WSe₂", "family": "amorphous insulators on monolayer channels", "design": {"channel": "WSe2", "host": "Si", "guest": "Zn", "share": 0.2, "nitrogen": 0}, "what": "one periodic stack of amorphous Si₀.₈Zn₀.₂O₁.₈ and monolayer WSe₂, with two interfaces", "formula": "W12Zn10H8O94Se24Si40", "method": "A stack is periodic, with one perfect trigonal prismatic sheet of 12 formula units between the two faces of a film of the insulator. The film was melted and quenched alone by the learned potential PET-MAD, with every mass set to 25 u, and four hydrogens on each face, which extra anions balance (two H₂O in an oxide). Restraints kept it within 21 Å, the anions apart, and each hydrogen on an anion near its face. That potential, with D3's dispersion, laid the sheet on the film and set the stack's height. Then r²SCAN+rVV10 relaxed its atoms for up to about eight steps at Γ, and r²SCAN at one other k-point lined up the sheet and the film's middle by the potentials at their atoms. The insulator's edges are medians over 6 cells of the glass alone, which PET-MAD quenched and r²SCAN relaxed. They are from PBE0 with 1/ε∞ of exact exchange, in one snapshot of PET-MAD's zero-point and 300 K vibrations. The sheet is cut from the 2H crystal, as r²SCAN+rVV10 relaxes that. Its edges are the free sheet's in HSE06, each moved as spin–orbit coupling moves r²SCAN's. The code is our DFT code, but for the crystal, the spin–orbit shifts and the glass's ε∞, which are VASP's.", "check_against_measurements": {"summary": "This method failed its check, against 20 barriers for holes by photoemission on MoS₂ and WS₂ of one or more layers. A change of insulator was 1.31 eV off (root mean square), where 0.5 was allowed and predicting no change gives 1.28. The values were 1.0 eV off, and the worst, one each of TiO₂ and ZnO, 2.5 eV. Three changes of channel on silica were 0.95 eV off, against 0.57. Six conduction edges by internal photoemission were from 0.4 eV too low to 1.4 eV too high. These figures are from before hydrogen was tethered to the anions in the melt. The channel's gap, which the barrier for electrons subtracts, is unchecked, as are the density, the permittivity and the bonds.", "properties": {}}, "caveats": ["The barriers rest on the dipoles of the film's faces, which the potential and the assumed amount of hydrogen set, and the standard errors leave that out. The potential feels no long-range field, and nothing keeps a film unpolarised. So a stack's barriers are for the film's middle, between faces whose own can differ by 2 eV. An insulator that is grown on a sheet may meet it quite differently, and its screening of the sheet's gap isn't included.", "A stack has a gap if r²SCAN gives it over 0.3 eV at its one k-point. The others are averaged in, and the mean is unsound if they are the majority.", "By our own rule, a cell is partly crystallised if its cations' strongest Bragg peak is over half a perfect crystal's. Glassy ones have 0.15 to 0.4 of it, and some lie between.", "The hybrid's gaps of these glasses can miss those of real films by about 2 eV either way. Silica's is 9.9 eV against a measured 8.9 (Afanas'ev and Stesmans, 2000).", "The quick quench leaves defects in some films, such as molecules of water, or silicon with under four anions."], "against_photoemission": "This very pair wasn't compared. In the check's SiO₂ on multilayer WSe₂, the insulator's conduction edge over the channel's valence edge is 0.41 eV below one group's measured value. This design may miss by another amount.", "this_stack": {"electron_barrier_ev": 0.776, "hole_barrier_ev": 5.742, "r2scan_gap_at_one_k_point_ev": 2.14}, "mean_of_all_stacks": {"electron_barrier_ev": 1.628, "hole_barrier_ev": 4.891, "percent_with_a_gap": 100.0}, "partly_crystallised": false, "strongest_bragg_peak_of_the_cations": 0.206, "closest_pair_across_without_hydrogen": {"atoms": "Se–O", "angstrom": 3.07}, "hydrogens_on_no_anion": 0, "oxygens_with_two_or_more_hydrogens": 1, "silicons_with_under_four_anions": 0, "quench_ps": 14.4, "structure_from_learned_potential": {"lattice_angstrom": [[11.424, 0.0, 0.0], [-5.712, 9.894, 0.0], [0.0, 0.0, 27.968]], "sites_fractional": [["W", 0.1633, 0.6705, 0.066], ["Se", 0.8285, 0.3362, 0.0075], ["Se", 0.8313, 0.3377, 0.1249], ["W", 0.3299, 0.0037, 0.0664], ["Se", 0.9968, 0.6703, 0.0066], ["Se", 0.997, 0.6708, 0.1258], ["W", 0.1648, 0.1705, 0.0658], ["Se", 0.8301, 0.8367, 0.0065], ["Se", 0.83, 0.837, 0.1251], ["W", 0.3299, 0.5038, 0.0661], ["Se", 0.9972, 0.1697, 0.0065], ["Se", 0.9982, 0.1704, 0.1247], ["W", 0.4969, 0.8373, 0.0663], ["Se", 0.1642, 0.5044, 0.0065], ["Se", 0.1625, 0.5035, 0.1251], ["W", 0.4965, 0.3372, 0.0662], ["Se", 0.1642, 0.0036, 0.0064], ["Se", 0.1631, 0.0037, 0.1257], ["W", 0.663, 0.6701, 0.0661], ["Se", 0.3308, 0.3379, 0.0066], ["Se", 0.3298, 0.3377, 0.1254], ["W", 0.83, 0.0035, 0.0659], ["Se", 0.4967, 0.6707, 0.0068], ["Se", 0.4962, 0.6701, 0.1256], ["W", 0.6627, 0.1694, 0.0664], ["Se", 0.3306, 0.8375, 0.0068], ["Se", 0.3297, 0.8366, 0.1258], ["W", 0.8302, 0.5047, 0.0662], ["Se", 0.4968, 0.1703, 0.0069], ["Se", 0.4967, 0.1707, 0.1258], ["W", 0.9972, 0.8371, 0.0661], ["Se", 0.6633, 0.5036, 0.0067], ["Se", 0.6634, 0.5041, 0.1256], ["W", 0.9975, 0.3372, 0.0655], ["Se", 0.6631, 0.0035, 0.0067], ["Se", 0.664, 0.0036, 0.1257], ["O", 0.5669, 0.8727, 0.3133], ["O", 0.35, 0.2744, 0.3153], ["Si", 0.0669, 0.5206, 0.5358], ["O", 0.7002, 0.5371, 0.844], ["Si", 0.4091, 0.8063, 0.6582], ["O", 0.1643, 0.9043, 0.6842], ["O", 0.6202, 0.5925, 0.557], ["O", 0.6993, 0.3208, 0.3134], ["O", 0.1662, 0.4635, 0.3958], ["O", 0.7965, 0.0995, 0.3291], ["O", 0.7489, 0.8448, 0.7167], ["Si", 0.2046, 0.3483, 0.5259], ["O", 0.4762, 0.3574, 0.7265], ["O", 0.94, 0.8839, 0.2417], ["O", 0.1416, 0.3187, 0.4723], ["Si", 0.2578, 0.4859, 0.7819], ["Si", 0.867, 0.9462, 0.4985], ["O", 0.4706, 0.1982, 0.2546], ["Si", 0.9585, 0.3939, 0.7781], ["O", 0.695, 0.6087, 0.4228], ["Si", 0.6678, 0.6466, 0.8224], ["O", 0.2642, 0.1222, 0.7399], ["O", 0.263, 0.8913, 0.4499], ["O", 0.5827, 0.7449, 0.3896], ["Si", 0.233, 0.3549, 0.8757], ["O", 0.4732, 0.2397, 0.5588], ["O", 0.4146, 0.7601, 0.8958], ["Si", 0.551, 0.103, 0.6553], ["O", 0.9252, 0.248, 0.2258], ["Si", 0.1461, 0.3194, 0.4142], ["Si", 0.6042, 0.4471, 0.4324], ["O", 0.8397, 0.83, 0.5376], ["O", 0.0078, 0.1987, 0.3906], ["O", 0.2941, 0.1284, 0.4737], ["O", 0.6253, 0.0924, 0.2619], ["Si", 0.6504, 0.2154, 0.4586], ["Zn", 0.7145, 0.4209, 0.8023], ["Si", 0.5891, 0.5689, 0.2661], ["O", 0.7983, 0.7873, 0.8037], ["Si", 0.6518, 0.7482, 0.6725], ["O", 0.4525, 0.1553, 0.6742], ["O", 0.6408, 0.1008, 0.7001], ["O", 0.971, 0.4615, 0.9123], ["O", 0.9033, 0.4989, 0.778], ["O", 0.0025, 0.7296, 0.4585], ["Zn", 0.0842, 0.0482, 0.2559], ["O", 0.5163, 0.4254, 0.4797], ["O", 0.3167, 0.6791, 0.6261], ["Zn", 0.8907, 0.432, 0.4381], ["Si", 0.62, 0.2593, 0.564], ["O", 0.2285, 0.3609, 0.8176], ["O", 0.0914, 0.3207, 0.9006], ["Si", 0.147, 0.9667, 0.7356], ["Si", 0.139, 0.8011, 0.4894], ["O", 0.8216, 0.1903, 0.9071], ["O", 0.8397, 0.0565, 0.5219], ["O", 0.349, 0.6236, 0.8131], ["Zn", 0.1226, 0.3223, 0.2526], ["O", 0.758, 0.9662, 0.2463], ["Si", 0.6231, 0.2314, 0.2649], ["O", 0.2708, 0.3027, 0.3992], ["Si", 0.1633, 0.0639, 0.5084], ["Si", 0.1905, 0.7939, 0.7146], ["O", 0.7831, 0.2198, 0.438], ["Si", 0.7913, 0.8423, 0.257], ["O", 0.5046, 0.1089, 0.4386], ["O", 0.136, 0.4285, 0.5519], ["O", 0.8225, 0.4583, 0.6561], ["O", 0.5164, 0.3639, 0.3871], ["O", 0.188, 0.1979, 0.5436], ["Si", 0.7818, 0.4591, 0.2796], ["O", 0.6726, 0.7016, 0.2316], ["O", 0.5413, 0.6629, 0.4794], ["O", 0.0245, 0.0191, 0.4805], ["O", 0.5466, 0.8074, 0.6783], ["O", 0.4728, 0.4317, 0.2408], ["O", 0.2401, 0.1975, 0.2316], ["Si", 0.8554, 0.8131, 0.7492], ["O", 0.5159, 0.6125, 0.3072], ["Si", 0.512, 0.5366, 0.5142], ["O", 0.3392, 0.4885, 0.7343], ["O", 0.1658, 0.6217, 0.3223], ["O", 0.7788, 0.8662, 0.4513], ["Si", 0.6865, 0.0093, 0.2886], ["O", 0.7282, 0.361, 0.2305], ["Si", 0.3819, 0.2736, 0.2591], ["Si", 0.4872, 0.5023, 0.7293], ["Zn", 0.0181, 0.732, 0.393], ["O", 0.6936, 0.3766, 0.4463], ["O", 0.2635, 0.2367, 0.892], ["Zn", 0.3533, 0.2461, 0.5986], ["O", 0.0019, 0.951, 0.7478], ["Si", 0.8474, 0.5136, 0.6039], ["O", 0.9415, 0.3293, 0.8309], ["Si", 0.9555, 0.3253, 0.8875], ["O", 0.5643, 0.5888, 0.6818], ["O", 0.5714, 0.5835, 0.7753], ["O", 0.4644, 0.9514, 0.6332], ["Si", 0.3436, 0.0519, 0.4367], ["Zn", 0.8886, 0.5551, 0.7131], ["O", 0.583, 0.6893, 0.8583], ["O", 0.7416, 0.4156, 0.5641], ["Si", 0.0854, 0.691, 0.2957], ["O", 0.8642, 0.2675, 0.7435], ["Si", 0.9568, 0.1995, 0.3359], ["O", 0.2263, 0.491, 0.2295], ["O", 0.1515, 0.9207, 0.5273], ["O", 0.9952, 0.356, 0.3257], ["O", 0.1709, 0.8537, 0.7659], ["O", 0.3482, 0.5042, 0.8941], ["O", 0.3202, 0.1006, 0.3843], ["Si", 0.6523, 0.7239, 0.4363], ["Si", 0.3632, 0.2566, 0.3712], ["O", 0.704, 0.5424, 0.2885], ["O", 0.0439, 0.1709, 0.2964], ["O", 0.3414, 0.8141, 0.709], ["O", 0.6337, 0.2521, 0.7757], ["O", 0.2916, 0.2514, 0.6571], ["O", 0.6688, 0.0385, 0.7854], ["Zn", 0.1339, 0.5921, 0.6398], ["O", 0.9404, 0.5571, 0.2796], ["O", 0.643, 0.1911, 0.611], ["O", 0.9772, 0.5325, 0.3852], ["Zn", 0.6278, 0.916, 0.7381], ["O", 0.1168, 0.4681, 0.7636], ["Si", 0.4258, 0.6462, 0.8647], ["Si", 0.0781, 0.4949, 0.3569], ["O", 0.0616, 0.787, 0.3311], ["Si", 0.3688, 0.22, 0.6988], ["O", 0.0864, 0.6423, 0.6974], ["Si", 0.6031, 0.7598, 0.333], ["O", 0.1703, 0.7697, 0.2483], ["O", 0.3615, 0.4555, 0.536], ["O", 0.1533, 0.6771, 0.5158], ["O", 0.8595, 0.6598, 0.5949], ["O", 0.6535, 0.1961, 0.5162], ["O", 0.7595, 0.8156, 0.3152], ["Si", 0.7626, 0.7163, 0.5773], ["O", 0.9503, 0.4178, 0.5001], ["Zn", 0.8664, 0.2171, 0.5001], ["O", 0.7266, 0.7828, 0.6223], ["O", 0.8435, 0.6887, 0.7219], ["O", 0.0023, 0.5344, 0.5875], ["Si", 0.7007, 0.1711, 0.7541], ["H", 0.8672, 0.1514, 0.2207], ["H", 0.2111, 0.7234, 0.2327], ["H", 0.8914, 0.2952, 0.2064], ["H", 0.3194, 0.5247, 0.2378], ["H", 0.3183, 0.2187, 0.8705], ["H", 0.9086, 0.4896, 0.9018], ["H", 0.7737, 0.1248, 0.8823], ["H", 0.4401, 0.8435, 0.8794]]}, "structure_after_r2scan": {"lattice_angstrom": [[11.424, 0.0, 0.0], [-5.712, 9.894, 0.0], [0.0, 0.0, 27.968]], "sites_fractional": [["W", 0.1509, 0.6514, 0.068], ["Se", 0.8165, 0.3186, 0.009], ["Se", 0.8188, 0.3185, 0.1268], ["W", 0.3179, 0.9854, 0.0684], ["Se", 0.9847, 0.6521, 0.0083], ["Se", 0.9848, 0.6524, 0.1281], ["W", 0.1527, 0.1517, 0.0678], ["Se", 0.8181, 0.8182, 0.0081], ["Se", 0.8183, 0.8192, 0.1272], ["W", 0.3185, 0.4862, 0.068], ["Se", 0.9858, 0.1513, 0.008], ["Se", 0.9853, 0.1509, 0.1268], ["W", 0.4848, 0.8184, 0.0682], ["Se", 0.1533, 0.4863, 0.0081], ["Se", 0.1507, 0.4847, 0.1274], ["W", 0.4856, 0.3192, 0.068], ["Se", 0.1522, 0.9852, 0.0081], ["Se", 0.1515, 0.9854, 0.1281], ["W", 0.651, 0.6519, 0.068], ["Se", 0.3189, 0.3195, 0.0082], ["Se", 0.3188, 0.3198, 0.1272], ["W", 0.8174, 0.9849, 0.0675], ["Se", 0.4849, 0.6524, 0.0081], ["Se", 0.4846, 0.6518, 0.1281], ["W", 0.6503, 0.1506, 0.068], ["Se", 0.3179, 0.8188, 0.0086], ["Se", 0.3177, 0.8179, 0.1279], ["W", 0.818, 0.4865, 0.0683], ["Se", 0.4842, 0.1516, 0.0083], ["Se", 0.4849, 0.1523, 0.1279], ["W", 0.9854, 0.8191, 0.068], ["Se", 0.6516, 0.4857, 0.0082], ["Se", 0.6516, 0.4861, 0.1279], ["W", 0.9858, 0.3188, 0.0673], ["Se", 0.6502, 0.9845, 0.008], ["Se", 0.6516, 0.985, 0.1278], ["O", 0.5804, 0.8852, 0.3115], ["O", 0.3609, 0.2787, 0.3151], ["Si", 0.0733, 0.5271, 0.5353], ["O", 0.6666, 0.5292, 0.8371], ["Si", 0.4038, 0.812, 0.6567], ["O", 0.1594, 0.902, 0.6838], ["O", 0.6289, 0.5965, 0.5549], ["O", 0.7085, 0.3257, 0.3132], ["O", 0.1774, 0.4747, 0.3959], ["O", 0.8107, 0.11, 0.3268], ["O", 0.7416, 0.8411, 0.7137], ["Si", 0.2124, 0.3562, 0.525], ["O", 0.4667, 0.3647, 0.7254], ["O", 0.9526, 0.8871, 0.2435], ["O", 0.151, 0.326, 0.4715], ["Si", 0.2434, 0.4792, 0.7788], ["Si", 0.8736, 0.9513, 0.4978], ["O", 0.4803, 0.2037, 0.2539], ["Si", 0.9396, 0.378, 0.781], ["O", 0.7016, 0.6148, 0.4219], ["Si", 0.6475, 0.6487, 0.8175], ["O", 0.2546, 0.1255, 0.7366], ["O", 0.2688, 0.8989, 0.451], ["O", 0.591, 0.7552, 0.3887], ["Si", 0.2376, 0.3469, 0.8704], ["O", 0.4785, 0.2497, 0.5583], ["O", 0.3881, 0.7505, 0.8936], ["Si", 0.5427, 0.1057, 0.6546], ["O", 0.951, 0.2723, 0.228], ["Si", 0.1566, 0.3294, 0.4131], ["Si", 0.6126, 0.4532, 0.4316], ["O", 0.8481, 0.8358, 0.537], ["O", 0.0181, 0.2094, 0.3899], ["O", 0.3002, 0.1363, 0.4743], ["O", 0.6414, 0.1037, 0.2591], ["Si", 0.6561, 0.2221, 0.4597], ["Zn", 0.6951, 0.4132, 0.8008], ["Si", 0.5985, 0.576, 0.267], ["O", 0.7869, 0.7857, 0.8011], ["Si", 0.6444, 0.749, 0.6687], ["O", 0.4474, 0.1634, 0.6724], ["O", 0.6264, 0.097, 0.6996], ["O", 0.9916, 0.4468, 0.9158], ["O", 0.8864, 0.4854, 0.7798], ["O", 0.0073, 0.739, 0.4596], ["Zn", 0.0934, 0.0536, 0.2562], ["O", 0.5211, 0.4306, 0.4781], ["O", 0.3062, 0.6836, 0.6259], ["Zn", 0.8971, 0.4306, 0.4366], ["Si", 0.6239, 0.2659, 0.5645], ["O", 0.233, 0.3574, 0.812], ["O", 0.0892, 0.2908, 0.8931], ["Si", 0.1415, 0.9685, 0.7343], ["Si", 0.1442, 0.8089, 0.49], ["O", 0.8264, 0.1791, 0.9129], ["O", 0.8447, 0.061, 0.5209], ["O", 0.3274, 0.6179, 0.8098], ["Zn", 0.1518, 0.3283, 0.2499], ["O", 0.7717, 0.9717, 0.2452], ["Si", 0.6347, 0.2401, 0.2634], ["O", 0.2832, 0.3147, 0.3985], ["Si", 0.1693, 0.0712, 0.5086], ["Si", 0.1915, 0.7985, 0.7162], ["O", 0.7872, 0.223, 0.4388], ["Si", 0.8032, 0.848, 0.2571], ["O", 0.5099, 0.1167, 0.44], ["O", 0.1444, 0.4368, 0.5512], ["O", 0.8379, 0.4666, 0.6565], ["O", 0.5262, 0.3667, 0.3868], ["O", 0.1938, 0.2057, 0.5436], ["Si", 0.7894, 0.4673, 0.2807], ["O", 0.6845, 0.7065, 0.2324], ["O", 0.5481, 0.669, 0.4781], ["O", 0.0314, 0.0261, 0.4803], ["O", 0.5439, 0.8135, 0.6737], ["O", 0.4839, 0.4387, 0.2415], ["O", 0.2486, 0.2079, 0.2326], ["Si", 0.8466, 0.8089, 0.7472], ["O", 0.5246, 0.6219, 0.3071], ["Si", 0.5191, 0.5426, 0.5126], ["O", 0.3229, 0.491, 0.729], ["O", 0.1749, 0.6368, 0.3241], ["O", 0.7866, 0.8715, 0.4506], ["Si", 0.702, 0.0199, 0.2858], ["O", 0.737, 0.3747, 0.2308], ["Si", 0.3937, 0.2807, 0.2586], ["Si", 0.4723, 0.508, 0.7246], ["Zn", 0.0217, 0.7367, 0.3941], ["O", 0.7023, 0.3841, 0.4475], ["O", 0.2856, 0.2415, 0.8858], ["Zn", 0.3572, 0.256, 0.5973], ["O", 0.9935, 0.9466, 0.7454], ["Si", 0.8545, 0.5201, 0.6041], ["O", 0.9238, 0.3159, 0.8336], ["Si", 0.9571, 0.3073, 0.889], ["O", 0.5506, 0.589, 0.676], ["O", 0.5581, 0.6025, 0.7681], ["O", 0.4535, 0.9559, 0.6312], ["Si", 0.349, 0.0588, 0.4373], ["Zn", 0.8897, 0.5549, 0.7164], ["O", 0.5656, 0.6956, 0.8527], ["O", 0.7465, 0.4212, 0.5652], ["Si", 0.0917, 0.7026, 0.297], ["O", 0.8435, 0.2526, 0.7463], ["Si", 0.9706, 0.2109, 0.3341], ["O", 0.2361, 0.5077, 0.2379], ["O", 0.1578, 0.9288, 0.5283], ["O", 0.0061, 0.3672, 0.3261], ["O", 0.1721, 0.8629, 0.7662], ["O", 0.3374, 0.5001, 0.8895], ["O", 0.3254, 0.1067, 0.385], ["Si", 0.6591, 0.7307, 0.4348], ["Si", 0.3718, 0.263, 0.3708], ["O", 0.7102, 0.5482, 0.2921], ["O", 0.0608, 0.1808, 0.297], ["O", 0.3428, 0.8216, 0.7088], ["O", 0.6134, 0.2427, 0.7752], ["O", 0.2885, 0.2601, 0.6545], ["O", 0.6421, 0.0234, 0.7846], ["Zn", 0.1255, 0.5912, 0.6433], ["O", 0.9481, 0.566, 0.2817], ["O", 0.6413, 0.1956, 0.6119], ["O", 0.9867, 0.5405, 0.3865], ["Zn", 0.622, 0.9076, 0.7378], ["O", 0.0955, 0.449, 0.7635], ["Si", 0.4063, 0.6436, 0.8614], ["Si", 0.089, 0.5057, 0.3568], ["O", 0.065, 0.7958, 0.3331], ["Si", 0.362, 0.2266, 0.697], ["O", 0.0882, 0.6439, 0.7023], ["Si", 0.6129, 0.7706, 0.3317], ["O", 0.1751, 0.7863, 0.2504], ["O", 0.3695, 0.4626, 0.5353], ["O", 0.1582, 0.6835, 0.5154], ["O", 0.865, 0.6659, 0.5955], ["O", 0.6593, 0.2027, 0.5173], ["O", 0.7695, 0.8234, 0.3155], ["Si", 0.7687, 0.7212, 0.5761], ["O", 0.9565, 0.4224, 0.4999], ["Zn", 0.8744, 0.2229, 0.5001], ["O", 0.7264, 0.7861, 0.6199], ["O", 0.835, 0.6831, 0.7207], ["O", 0.0072, 0.5399, 0.5867], ["Si", 0.6793, 0.1594, 0.7547], ["H", 0.9037, 0.1909, 0.2088], ["H", 0.2166, 0.745, 0.2323], ["H", 0.9408, 0.3408, 0.211], ["H", 0.3324, 0.5472, 0.2349], ["H", 0.3664, 0.2502, 0.8719], ["H", 0.9279, 0.4782, 0.9143], ["H", 0.7882, 0.0948, 0.8959], ["H", 0.4202, 0.84, 0.8814]]}, "definitions": "The barrier for holes is the channel's valence edge less the insulator's, and that for electrons is the insulator's conduction edge less the channel's. By our own rule, the glass's valence edge passes over one filled level for every 20 anions, which in oxides usually puts it 0.2 to 0.7 eV under the highest, and with nitrogen can put it further. Its conduction edge passes over up to as many empty levels that are spread over fewer than ten atoms.", "run_times": ["r²SCAN and HSE06 on the channel in our DFT code, 2 runs (3 to 12 atoms): 24 to 45 s each on 16 vCPUs (AMD EPYC, Intel Xeon).", "melt, quench and vibrations of the glass with PET-MAD, 6 runs (112 atoms): 1,899 to 2,480 s each on 4 vCPUs (AMD EPYC).", "r²SCAN relaxation of the glass in our DFT code, 6 runs (112 atoms): 128 to 332 s each on 16 vCPUs (AMD EPYC).", "levels of the glass in our DFT code, once with HSE06 and twice with dielectric-dependent PBE0, 6 runs (112 atoms): 210 to 525 s each on 16 vCPUs (AMD EPYC, Intel Xeon).", "melt and quench of the film with PET-MAD, 16 runs (152 atoms): 908 to 1,952 s each on 4 vCPUs (AMD EPYC, Intel Xeon).", "relaxation of the sheet on the film with PET-MAD and D3, 16 runs (188 atoms): 293 to 1,693 s each on 4 vCPUs (AMD EPYC, Intel Xeon).", "r²SCAN+rVV10 relaxation of the stack in our DFT code, 16 runs (188 atoms): 81 to 198 s each on 16 vCPUs (AMD EPYC, Intel Xeon)."]}